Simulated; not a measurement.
{"formula": "Ca2NiRhO6", "space_group": "C2/m", "property": "band gap and magnetic moments under pressure", "method": {"name": "r²SCAN+U (U = 2.4 eV on Ni), from cells of slightly less and more volume with the shape and atoms relaxed, at 0 K", "program": "dft", "known_error": "In our tests of r²SCAN on nine mostly stiff crystals without moments, the gap's dE/d ln V was on average 1.0 eV from the measured one and its dE/dP 7 meV per GPa, though a soft crystal's error per GPa can be many times that, and those tests say nothing of a magnet's slopes."}, "notes": ["The remaining notes are on the crystal's structure and ground state.", "r²SCAN+U can choose the wrong magnetic order, or give one to a crystal that really has none."], "caution": "Some of these results are doubtful; see the notes after them.", "values": {"gap_slope_with_pressure_meV_per_GPa": -4.0, "gap_slope_with_log_volume_eV": 0.59, "least_direct_gap_slope_with_log_volume_eV": null, "log_moment_slope_with_log_volume": 0.48, "hydrostatic_bulk_modulus_GPa": 148}, "structure": {"cell": {"a": 9.334, "b": 5.391, "c": 5.475, "beta": 125.25}, "sites": [["Ca", "4i", 0.25, 0, 0.7354], ["Ni", "2a", 0, 0, 0], ["Rh", "2d", 0, 0.5, 0.5], ["O", "4i", 0.2575, 0, 0.1607], ["O", "8j", 0.0537, 0.2527, 0.3109]], "relaxed_in": "r²SCAN+U (U = 2.4 eV on Ni)", "starting_structure": "a calculated one from the Alexandria database"}, "ground_state": {"method": "r²SCAN+U", "program": "dft", "energy_above_hull_meV_per_atom": 47, "band_gap_eV": 0.35, "magnetic_order": "antiferromagnetic"}, "notes_on_the_results": {"notes": ["With 1% less and more volume (steps of 0.01 in ln V), and the shape and atoms relaxed, in the same magnetic order, the pressure changes by +1.51 and −1.45 GPa, which is a bulk modulus of 148 GPa. Each 1% of volume changes a by 0.32%, b by 0.39% and c by 0.21%, and the angles too.", "The r²SCAN+U gap changes by −6 meV when squeezed and by +6 meV when stretched, so dE/d ln V is 0.59 eV and dE/dP is −4.0 meV per GPa.", "The least direct gap changes by −25 meV when squeezed and by +6 meV when stretched. Those make no single slope. The squeezed side alone gives a dE/d ln V of 2.52 eV and the stretched side 0.58, and neither counts as a result.", "The integral of the spin density's size, which is 0.45 μB per atom, changes by −0.50% when squeezed and by +0.47% when stretched, so d ln m/d ln V is 0.48.", "A slope of under 1 eV in the volume is within the method's error, so even its sign is unsure.", "The remaining notes are on the crystal's structure and ground state.", "Another structure of this formula, one from Alexandria in space group P2_1/c, lies 24 meV per atom below the crystal.", "In its magnetic order, a distortion shifts atoms by up to 0.03 Å, which is averaged out in the structure that is given.", "The crystal has moments on Rh, which has no U, and in our tests on such compounds the gap in r²SCAN+U was typically a third of HSE06's.", "The ground state leaves out spin–orbit coupling, which is strong on Rh, and can change or remove the moments, and with them the order and any gap."]}, "run_times": {"this_property": ["r²SCAN+U relaxation in a fixed cell, 7 runs (20 atoms, 196 k-points, spin-polarised): from 30 s (2 steps) to 67 s (5 steps) on 16 vCPUs (AMD EPYC), summing to 6.2 min.", "r²SCAN+U single point with band energies, 3 runs (20 atoms, 196 k-points, spin-polarised): from 23 s to 35 s (both of those: bands at 64 k-points) on 16 vCPUs (AMD EPYC), summing to 86 s.", "Together these used 2.0 vCPU-hours."]}}